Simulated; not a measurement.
{"material": "Pt(111) on ZnO(11−20) (wurtzite structure)", "family": "metal films on oxides and halides", "design": {"metal": "Pt(111)", "substrate": "ZnO(11-20)"}, "interface": "Pt(111) on ZnO(11−20) (wurtzite structure)", "metal_structure": "fcc", "model": "A clean film on a clean face, at 0 K. It is strained to a common cell with at least six of its atoms to a layer, and never to a smaller one or a multiple of that, even where the two lattices match, so it usually meets the face at many different sites. The work of adhesion is the work to part them, or twice the metal's surface energy if that is less. The contact angle follows from it by the Young–Dupré equation.", "method": "r²SCAN+rVV10 with PAW at 450 eV, in the DFT code. The learned potential PET-MAD searched for the face's reconstruction and the film's placing, and DFT relaxed the lowest that it found, with the ceramic's lower half held and the film's outer layers rigid. There is no dipole correction. Each material's crystal and surface energy, and an insulator's band edges, were calculated once beforehand, and aren't among this design's timed runs.", "check_against_measurements": {"summary": "The work of adhesion was compared with published wetting, mostly read at second hand (Harding 1970, Ogino 1973, Li 1992, Gladkikh 2015, and others). Nearly all is of liquid drops, whose works were divided by 0.78, the median ratio of the liquids' measured tensions to the calculated surface energies. On 46 pairs, changes were 0.73 J/m² off, against 0.84 for predicting none, but changes of substrate alone were no better than predicting none, and Fe, Co and Ni on silica came out about 1 J/m² too low. So the least change is supported only for a change of metal. A single contact angle, fitted to all pairs, does better, at 0.60. Pairs that reacted in the laboratory were left out, though some are allowed here, such as Ti on MgO. The angle was not scored, and the height and the barrier are unchecked. Three pairs that were found later, on Y₂O₃ and BaTiO₃, were missed by 0.4 to 0.6 J/m², and leave those figures nearly as they are. Only 16 of the listed crystals were compared, so the rest are unchecked, as are films of Sb, Bi and compounds.", "properties": {"work of adhesion": {"bar": "missed, with an error in a change of 0.73 J/m² where at most 0.45 was allowed, and 73% of signs right where 80% were needed", "least_change_taken_as_resolved": "0.8 J/m²"}}, "failed": {"a work of adhesion's change between two substrates": "an error in a change of 0.68 J/m², against a bar of 0.45 and 0.60 for predicting no change"}}, "warnings": ["A barrier below about 1 eV may be no barrier at all, since r²SCAN's Fermi level stops near its own conduction edge, which lies up to 0.8 eV below HSE06's."], "work_of_adhesion_J_per_m2": 1.52, "work_to_part_J_per_m2": 1.52, "work_to_part_before_sides_relax_J_per_m2": 2.25, "work_to_part_by_PET_MAD_J_per_m2": 1.06, "contact_angle_degrees": 106, "metal_surface_energy_J_per_m2": 2.1, "ceramic_surface_energy_mean_of_both_faces_J_per_m2": 1.36, "first_layer_above_highest_ceramic_atom_angstrom": 2.04, "first_layer_to_nearest_ceramic_atom": {"Pt–Zn": {"least_angstrom": 2.48, "mean_angstrom": 2.72}, "Pt–O": {"least_angstrom": 2.12, "mean_angstrom": 2.75}}, "in_the_top_angstrom_of_a_cell_of_the_bare_face": "2 O and 2 Zn", "area_angstrom2": 87.1, "film_principal_strains": [0.0404, -0.0354], "angle_as_laid_between_film_shortest_in_plane_bond_and_face_shortest_repeat_degrees": 8.7, "k_mesh": [4, 2, 1], "electron_barrier_with_HSE06_edges_eV": 0.6, "ceramic_HSE06_gap_on_its_mesh_eV": 2.56, "barrier_range_over_the_middle_atoms_eV": 0.19, "barrier_definition": "The bulk's HSE06 conduction edge, lined up on the electrostatic potential at the slab's middle atoms, less the slab's r²SCAN+rVV10 Fermi level. The range is the span of those atoms' line-ups. That span is between single sites of a thin, relaxed slab, and isn't the mean's error. In 173 test designs the innermost atoms alone moved the mean by at most about 0.25 eV.", "bulk_HSE06_and_r2SCAN_edges_seconds_on_16_CPUs": 14, "structure_relaxed_by_PET_MAD": {"cell_angstrom": [[-5.586, 5.195, 0.0], [-5.586, -10.391, 0.0], [0.0, 0.0, 28.139]], "elements": ["Zn", "Zn", "Zn", "Zn", "Zn", "Zn", "O", "O", "O", "O", "O", "O", "Zn", "Zn", "Zn", "Zn", "Zn", "Zn", "O", "O", "O", "O", "O", "O", "Zn", "Zn", "Zn", "Zn", "Zn", "Zn", "O", "O", "O", "O", "O", "O", "Zn", "Zn", "Zn", "O", "O", "O", "Zn", "Zn", "Zn", "O", "O", "O", "Zn", "Zn", "Zn", "O", "O", "O", "Zn", "Zn", "Zn", "O", "O", "O", "Zn", "Zn", "Zn", "Zn", "Zn", "Zn", "O", "O", "O", "O", "O", "O", "Pt", "Pt", "Pt", "Pt", "Pt", "Pt", "Pt", "Pt", "Pt", "Pt", "Pt", "Pt", "Pt", "Pt", "Pt", "Pt", "Pt", "Pt", "Pt", "Pt", "Pt", "Pt", "Pt", "Pt", "Pt", "Pt", "Pt", "Pt", "Pt", "Pt", "Pt", "Pt", "Pt", "Pt", "Pt", "Pt", "Pt", "Pt", "Pt", "Pt", "Pt", "Pt", "Pt", "Pt", "Pt", "Pt", "Pt", "Pt", "Pt", "Pt", "Pt", "Pt"], "positions_angstrom": [[-3.511, -5.309, 5.737], [-9.097, -5.309, 5.737], [-3.511, -0.114, 5.737], [-7.66, -2.711, 5.732], [-7.66, -7.906, 5.732], [-2.074, -2.711, 5.732], [-9.349, -1.941, 5.5], [-3.763, 3.254, 5.5], [-3.763, -1.941, 5.5], [-7.411, -4.538, 5.5], [-1.825, 0.658, 5.5], [-7.411, 0.658, 5.5], [-6.493, 0.022, 7.08], [-6.493, -5.173, 7.08], [-0.907, 0.022, 7.08], [-4.68, -7.77, 7.082], [-4.68, 2.621, 7.082], [-4.68, -2.575, 7.082], [-6.534, -1.95, 7.118], [-6.534, -7.146, 7.118], [-6.534, 3.245, 7.118], [-10.225, -4.547, 7.119], [-4.639, 0.648, 7.119], [-4.639, -4.547, 7.119], [-3.724, -5.197, 8.748], [-9.31, -5.197, 8.748], [-3.724, -0.002, 8.748], [-7.448, -2.6, 8.748], [-7.448, -7.795, 8.748], [-1.862, -2.6, 8.748], [-9.31, -1.973, 8.748], [-3.724, 3.222, 8.748], [-3.724, -1.973, 8.748], [-7.448, -4.571, 8.748], [-1.862, 0.624, 8.748], [-7.448, 0.624, 8.748], [-6.503, 0.024, 10.36], [-6.487, -5.226, 10.309], [-0.982, -0.015, 10.396], [-6.496, -1.955, 10.345], [-6.525, -7.19, 10.374], [-6.538, 3.2, 10.397], [-4.677, -7.83, 10.322], [-4.666, 2.587, 10.347], [-4.629, -2.579, 10.371], [-10.278, -4.6, 10.356], [-4.629, 0.61, 10.397], [-4.643, -4.559, 10.378], [-3.722, -5.217, 11.979], [-9.324, -5.247, 11.939], [-3.722, 0.031, 12.066], [-9.338, -1.981, 11.938], [-3.708, 3.189, 11.968], [-3.676, -1.947, 11.992], [-7.498, -2.615, 11.879], [-7.431, -7.756, 12.036], [-1.816, -2.62, 12.079], [-7.493, -4.572, 11.859], [-1.86, 0.664, 12.054], [-7.459, 0.598, 12.0], [-6.673, -0.201, 13.59], [-6.517, -4.964, 13.448], [-0.967, 0.096, 13.701], [-4.661, -7.803, 13.532], [-4.599, 2.584, 13.577], [-4.58, -2.546, 13.569], [-6.577, -2.21, 13.555], [-6.435, -6.961, 13.53], [-6.399, 3.348, 13.553], [-10.171, -4.589, 13.562], [-4.884, 0.631, 13.546], [-4.604, -4.518, 13.58], [-13.9, -5.558, 15.806], [-16.958, -1.598, 15.792], [-14.411, -2.736, 15.79], [-16.049, -7.145, 15.963], [-13.543, -8.325, 15.809], [-16.414, -4.473, 15.755], [-15.695, -9.932, 15.711], [-18.763, -5.83, 15.912], [-17.935, -11.519, 15.611], [-15.268, -12.656, 15.912], [-18.309, -8.551, 15.509], [-17.465, -14.218, 15.95], [-20.484, -10.192, 15.487], [-14.98, -4.134, 18.124], [-12.396, -5.344, 18.139], [-15.441, -1.308, 18.024], [-17.141, -5.718, 18.124], [-14.543, -6.938, 18.169], [-17.551, -2.973, 18.11], [-16.759, -8.556, 18.137], [-14.178, -9.71, 18.118], [-18.91, -10.086, 17.666], [-16.332, -11.273, 18.067], [-19.277, -7.35, 18.163], [-18.473, -12.848, 18.147], [-15.852, -14.114, 18.161], [-16.006, -2.788, 20.372], [-13.428, -3.987, 20.372], [-10.85, -5.186, 20.372], [-18.155, -4.387, 20.372], [-15.576, -5.586, 20.372], [-12.998, -6.785, 20.372], [-17.725, -7.184, 20.372], [-15.147, -8.383, 20.372], [-19.874, -8.783, 20.372], [-17.295, -9.982, 20.372], [-14.717, -11.181, 20.372], [-19.444, -11.581, 20.372], [-16.866, -12.78, 20.372], [-14.001, -5.452, 22.639], [-17.009, -1.456, 22.639], [-14.431, -2.655, 22.639], [-16.149, -7.051, 22.639], [-13.571, -8.25, 22.639], [-16.579, -4.254, 22.639], [-15.72, -9.849, 22.639], [-18.728, -5.852, 22.639], [-17.868, -11.447, 22.639], [-15.29, -12.646, 22.639], [-18.298, -8.65, 22.639], [-17.438, -14.245, 22.639], [-20.446, -10.248, 22.639]]}, "structure_relaxed_by_DFT": {"cell_angstrom": [[-5.586, 5.195, 0.0], [-5.586, -10.391, 0.0], [0.0, 0.0, 28.139]], "elements": ["Zn", "Zn", "Zn", "Zn", "Zn", "Zn", "O", "O", "O", "O", "O", "O", "Zn", "Zn", "Zn", "Zn", "Zn", "Zn", "O", "O", "O", "O", "O", "O", "Zn", "Zn", "Zn", "Zn", "Zn", "Zn", "O", "O", "O", "O", "O", "O", "Zn", "Zn", "Zn", "O", "O", "O", "Zn", "Zn", "Zn", "O", "O", "O", "Zn", "Zn", "Zn", "O", "O", "O", "Zn", "Zn", "Zn", "O", "O", "O", "Zn", "Zn", "Zn", "Zn", "Zn", "Zn", "O", "O", "O", "O", "O", "O", "Pt", "Pt", "Pt", "Pt", "Pt", "Pt", "Pt", "Pt", "Pt", "Pt", "Pt", "Pt", "Pt", "Pt", "Pt", "Pt", "Pt", "Pt", "Pt", "Pt", "Pt", "Pt", "Pt", "Pt", "Pt", "Pt", "Pt", "Pt", "Pt", "Pt", "Pt", "Pt", "Pt", "Pt", "Pt", "Pt", "Pt", "Pt", "Pt", "Pt", "Pt", "Pt", "Pt", "Pt", "Pt", "Pt", "Pt", "Pt", "Pt", "Pt", "Pt", "Pt"], "positions_angstrom": [[-3.511, -5.309, 5.737], [-9.097, -5.309, 5.737], [-3.511, -0.114, 5.737], [-7.66, -2.711, 5.732], [-7.66, -7.906, 5.732], [-2.074, -2.711, 5.732], [-9.349, -1.941, 5.5], [-3.763, 3.254, 5.5], [-3.763, -1.941, 5.5], [-7.411, -4.538, 5.5], [-1.825, 0.658, 5.5], [-7.411, 0.658, 5.5], [-6.493, 0.022, 7.08], [-6.493, -5.173, 7.08], [-0.907, 0.022, 7.08], [-4.68, -7.77, 7.082], [-4.68, 2.621, 7.082], [-4.68, -2.575, 7.082], [-6.534, -1.95, 7.118], [-6.534, -7.146, 7.118], [-6.534, 3.245, 7.118], [-10.225, -4.547, 7.119], [-4.639, 0.648, 7.119], [-4.639, -4.547, 7.119], [-3.724, -5.197, 8.748], [-9.31, -5.197, 8.748], [-3.724, -0.002, 8.748], [-7.448, -2.6, 8.748], [-7.448, -7.795, 8.748], [-1.862, -2.6, 8.748], [-9.31, -1.973, 8.748], [-3.724, 3.222, 8.748], [-3.724, -1.973, 8.748], [-7.448, -4.571, 8.748], [-1.862, 0.624, 8.748], [-7.448, 0.624, 8.748], [-6.511, 0.032, 10.371], [-6.489, -5.222, 10.315], [-0.994, -0.021, 10.402], [-6.494, -1.946, 10.331], [-6.528, -7.182, 10.358], [-6.544, 3.198, 10.389], [-4.688, -7.83, 10.318], [-4.675, 2.584, 10.344], [-4.628, -2.572, 10.379], [-10.295, -4.598, 10.335], [-4.638, 0.611, 10.378], [-4.652, -4.549, 10.361], [-3.748, -5.203, 11.983], [-9.351, -5.253, 11.926], [-3.74, 0.043, 12.064], [-9.351, -1.963, 11.919], [-3.711, 3.191, 11.946], [-3.669, -1.934, 11.987], [-7.525, -2.606, 11.845], [-7.435, -7.737, 12.028], [-1.812, -2.625, 12.088], [-7.528, -4.561, 11.831], [-1.881, 0.686, 12.032], [-7.482, 0.597, 11.994], [-6.699, -0.224, 13.591], [-6.57, -4.887, 13.452], [-1.012, 0.123, 13.692], [-4.68, -7.77, 13.515], [-4.579, 2.577, 13.573], [-4.571, -2.517, 13.577], [-6.584, -2.229, 13.504], [-6.43, -6.891, 13.458], [-6.344, 3.396, 13.482], [-10.216, -4.552, 13.503], [-4.944, 0.638, 13.479], [-4.65, -4.483, 13.539], [-13.939, -5.479, 15.761], [-16.994, -1.519, 15.742], [-14.44, -2.654, 15.762], [-16.106, -7.035, 15.937], [-13.622, -8.218, 15.793], [-16.485, -4.36, 15.736], [-15.777, -9.839, 15.69], [-18.825, -5.727, 15.9], [-17.912, -11.535, 15.543], [-15.295, -12.586, 15.898], [-18.337, -8.459, 15.428], [-17.478, -14.179, 15.93], [-20.497, -10.13, 15.392], [-14.953, -4.143, 18.058], [-12.375, -5.363, 18.064], [-15.42, -1.299, 17.969], [-17.145, -5.72, 18.073], [-14.524, -6.935, 18.086], [-17.53, -2.989, 18.019], [-16.759, -8.566, 18.044], [-14.194, -9.699, 18.09], [-18.926, -10.057, 17.549], [-16.357, -11.269, 18.016], [-19.26, -7.357, 18.079], [-18.477, -12.825, 18.084], [-15.836, -14.118, 18.08], [-15.973, -2.819, 20.28], [-13.395, -4.018, 20.28], [-10.817, -5.217, 20.28], [-18.122, -4.418, 20.28], [-15.543, -5.617, 20.28], [-12.965, -6.816, 20.28], [-17.692, -7.216, 20.28], [-15.114, -8.414, 20.28], [-19.84, -8.814, 20.28], [-17.262, -10.013, 20.28], [-14.684, -11.212, 20.28], [-19.411, -11.612, 20.28], [-16.832, -12.811, 20.28], [-13.968, -5.484, 22.546], [-16.976, -1.487, 22.546], [-14.398, -2.686, 22.546], [-16.116, -7.082, 22.546], [-13.538, -8.281, 22.546], [-16.546, -4.285, 22.546], [-15.687, -9.88, 22.546], [-18.694, -5.883, 22.546], [-17.835, -11.478, 22.546], [-15.257, -12.677, 22.546], [-18.265, -8.681, 22.546], [-17.405, -14.276, 22.546], [-20.413, -10.28, 22.546]]}, "run_times": ["search of a film's placings with PET-MAD (124 atoms): 84 s on 16 vCPUs (AMD EPYC).", "r²SCAN+rVV10 relaxation of a slab, 5 runs (52 to 124 atoms): 71 to 508 s each on 16 vCPUs (AMD EPYC, Intel Xeon).", "r²SCAN+rVV10 levels of a slab (124 atoms): 107 s on 16 vCPUs (AMD EPYC)."]}